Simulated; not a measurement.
{"formula": "Sr2BiAlSe5", "space_group": "Cmc2_1", "property": "Bader charges", "method": {"name": "r²SCAN+rVV10, with Bader's analysis of the density", "program": "our DFT code", "known_error": "In our tests on over 100 crystals, our DFT code's and VASP's mean charges of an element differed by 0.01 e in the median, and by about 0.3 e at most, in perchlorates, where our DFT code's match a calculation with all the electrons."}, "notes": ["Sites are numbered by element in the order of the structure's list, and are given only where an element's atoms differ by 0.05 e or more.", "A Bader charge is not an oxidation state: in a salt it's usually smaller, and in an alloy it also counts how the atoms share the space.", "Our own script averages the atoms' charges, and gives any maximum of the density on a bond between two like atoms of a non-metal or metalloid to those atoms.", "The values leave out spin–orbit coupling.", "The remaining notes are on the crystal's structure and ground state.", "Without spin–orbit coupling, the gap in r²SCAN+rVV10 of a compound of Pb, Bi or Po can be far wider than the real one, as it is in PbTe and Bi₂Te₃.", "With spin–orbit coupling a gap in r²SCAN+rVV10 is usually too narrow, so it needn't be nearer the real one than the gap without."], "structure": {"cell": {"a": 4.112, "b": 18.415, "c": 12.969}, "sites": [["Sr", "4a", 0, 0.1129, 0], ["Sr", "4a", 0, 0.1247, 0.3527], ["Bi", "4a", 0, 0.2046, 0.6494], ["Al", "4a", 0, 0.4468, 0.2618], ["Se", "4a", 0, 0.0301, 0.6619], ["Se", "4a", 0, 0.2869, 0.996], ["Se", "4a", 0, 0.3215, 0.3155], ["Se", "4a", 0, 0.3527, 0.6745], ["Se", "4a", 0, 0.4931, 0.9207]], "relaxed_in": "r²SCAN+rVV10", "starting_structure": "a calculated one from the Alexandria database"}, "values": {"mean_charges_e": {"Sr": 1.53, "Bi": 1.16, "Al": 2.2, "Se": -1.28}, "charges_of_unlike_sites_e": {"Se1": -1.42, "Se2": -1.05, "Se3": -1.27, "Se4": -1.18, "Se5": -1.49}, "mean_basin_volumes_Å3": {"Sr": 19.4, "Bi": 23.6, "Al": 6.4, "Se": 35.3}}, "ground_state": {"method": "r²SCAN+rVV10", "program": "our DFT code", "energy_above_hull_meV_per_atom": 3, "magnetic_order": "none"}, "run_times": {"this_property": ["Our DFT code, r²SCAN+rVV10 single point with Bader charges (18 atoms, 80 k-points): 18 s on 16 vCPUs (AMD EPYC)."]}}